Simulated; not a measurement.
{"formula": "SrCaSeS", "space_group": "R3m", "property": "second-order optical susceptibility", "method": {"name": "r²SCAN perturbation theory to third order, for the electrons at low frequency with the ions held, on the structure from r²SCAN+rVV10", "program": "The DFT code, with our own scripts for the figures over directions", "known_error": "In our tests on 17 crystals with gaps over 1.5 eV in r²SCAN, a main entry was typically 15% from the one measured with infrared light and at worst 3 times it, in NaNO₂, and small entries were far rougher."}, "notes": ["The response has local fields but no excitons, and keeps r²SCAN's own gap, which is about 2.6 eV on its k-mesh, though a mesh can miss the band edges.", "d is half of χ⁽²⁾, in Voigt's notation with x along a and z along c. Symmetry, and Kleinman's at low frequency, gives the entries that aren't listed, and all change sign in the inverted crystal.", "A powder's d is Kurtz and Perry's root mean square over orientations, which ignores phase matching. The largest d is a size, without its sign.", "Miller's ratio is the powder's d over the cube of the mean linear susceptibility.", "The remaining notes are on the crystal's structure and ground state.", "The gap in r²SCAN+rVV10 is typically 20 to 30% too narrow, by our tests."], "values": {"powder_d_pm_per_V": 0.13, "largest_d_with_pump_and_harmonic_polarised_alike_pm_per_V": 0.18, "light_polarised_for_that_d": "at θ = 58° from z and φ = 30° from x", "d_pm_per_V": {"d33": 0.13, "d22": -0.11, "d31": 0.08}, "refractive_indices_for_light_polarised": {"across c": 2.169, "along c": 2.167}, "miller_ratio_pm_per_V": 0.003}, "structure": {"cell": {"a": 4.212, "c": 20.676}, "sites": [["Sr", "3a", 0, 0, 0], ["Ca", "3a", 0, 0, 0.4944], ["Se", "3a", 0, 0, 0.2425], ["S", "3a", 0, 0, 0.7513]], "relaxed_in": "r²SCAN+rVV10", "starting_structure": "a calculated one from the Alexandria database"}, "ground_state": {"method": "r²SCAN+rVV10", "program": "dft", "energy_above_hull_meV_per_atom": 30, "magnetic_order": "none"}, "run_times": {"this_property": ["r²SCAN DFPT Raman tensors and χ⁽²⁾ with their ground state (4 atoms, 4×4×4 k-mesh, 7×7×7 k-mesh for the density and further k-points of its own for the field's response): 58 s on 16 vCPUs (AMD EPYC)."]}}